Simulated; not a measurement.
{"formula": "Ti3NbMn2", "space_group": "P4/mmm", "property": "magnetocrystalline anisotropy and orbital moments", "method": {"name": "r²SCAN with spin–orbit coupling, in the projected form, by second variation, summed by tetrahedra", "program": "dft", "known_error": "On 20 ferromagnetic metals in our tests, given their measured structures and orders, it had the measured easy direction for 16 and the anisotropy constant within a factor of two for 10, but another order can reverse its sign. r²SCAN has no unique form for spins that can tilt. On 60 random magnets with small cells, in the DFT code but with smearing, older PAW data and coarser k-meshes, the spin–orbit part in its multicollinear form, which we trust less, differed from the projected form's by a median of 21%, and had the other sign for 6. In the projected form, second variation came within 10% of self-consistent runs for 56 of the 58 of those that had both."}, "notes": ["The anisotropy is for 0 K, and includes the dipolar energy. We haven't tested the orbital moments against measurements.", "An element's sites are numbered as they come in the structure.", "The remaining notes are on the crystal's structure and ground state.", "r²SCAN can give a metal moments that are too large, or that the real one lacks, and can choose the wrong order."], "caution": "The crystal's structure or ground state is in some doubt; see the notes after the results.", "structure": {"cell": {"a": 3.001, "c": 9.859}, "sites": [["Ti", "1a", 0, 0, 0], ["Ti", "2g", 0, 0, 0.2981], ["Nb", "1d", 0.5, 0.5, 0.5], ["Mn", "2h", 0.5, 0.5, 0.1541]], "relaxed_in": "r²SCAN", "starting_structure": "a calculated one from the Alexandria database"}, "values": {"anisotropy_constant_MJ_per_m3": -0.12, "anisotropy_energy_meV_per_magnetic_atom": -0.032, "easy_plane_at_right_angles_to": "c", "direction_is_clear_of_the_k_point_error": true, "spin_magnetisation_T": 0.11, "orbital_moments_μB": {"spins along c": {"Ti1": -0.007, "Ti2": -0.007, "Mn": 0.011}, "spins along a": {"Ti1": -0.007, "Ti2": -0.008, "Mn": 0.013}}}, "ground_state": {"method": "r²SCAN", "program": "dft", "energy_above_hull_meV_per_atom": 36, "magnetic_order": "ferrimagnetic", "kind_of_order_is_decided_in_this_method": false}, "notes_on_the_results": {"notes": ["Spin–orbit coupling is added to the collinear state by second variation. In r²SCAN the spin moments within atomic spheres are Ti1 −0.58, Ti2 −0.41, Mn 1.39 μB. The magnetic atoms are taken to be those of Mn.", "The spins lie in the plane at right angles to c. Along c they cost 0.0324 meV per magnetic atom more, so K = −0.117 MJ/m³, to within about 0.008 from the k-points and how they are summed.", "In meV per magnetic atom, the energy along a less that along c is made of −0.0224 from spin–orbit coupling in second variation with smearing, −0.0037 from removing the smearing and −0.0063 from the dipolar fields between the atoms (without a sample's shape). Half the change in each element's spin–orbit energy is Ti −0.0030, Nb −0.0135, Mn −0.0066. That splits what two elements cause together equally between them, and would add up to the first part if second order were exact.", "Orbital moments are means over a site's atoms, projected on orthogonalised (Löwdin) atomic orbitals, in second variation, and positive where parallel to the atom's spin.", "The anisotropy field 2|K|/M would be 2.65 T, but no field, magnetic hardness or energy product is given as a value where μ₀M is under 0.2 T.", "The dipolar part is summed over the spin density of the run without spin–orbit coupling. It leaves out each atom's field on itself, taking an atom to be all the points that lie nearest to it. With touching spheres as the atoms, it would be −0.0060 meV per magnetic atom, in place of −0.0063.", "In its projected form, r²SCAN sees the spin density only along the direction that is being tested, so a tilt of the spins away from that direction has no exchange field.", "The finest k-mesh has 3,456 points. The directions' energies are summed on it by tetrahedra, which have no smearing but converge more slowly with the k-mesh. The density, the spin and orbital moments and the elements' shares have a Gaussian smearing of 0.1 eV. The PAW data and the cutoff, of 528 eV, are the defaults of the DFT code.", "The remaining notes are on the crystal's structure and ground state.", "The magnetic order is undecided, since the lowest states are too close to rank with confidence."]}, "run_times": {"this_property": ["r²SCAN single point (6 atoms, 432 k-points, spin-polarised): 24 s on 4 vCPUs (Intel Xeon).", "NumPy and SciPy, dipolar sum over the spin density: 3 s on 4 vCPUs (Intel Xeon).", "r²SCAN single point with force-theorem magnetic anisotropy, continued from the converged state (6 atoms, 432 k-points, 3,456-point k-mesh for the non-self-consistent bands, spin-polarised): 4.2 min on 4 vCPUs (Intel Xeon).", "Together these used 19 vCPU-minutes."]}}